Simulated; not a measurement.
{"formula": "C40H18F10O8", "space_group": "P-1", "property": "orbital make-up of the electronic states", "method": {"name": "r²SCAN+rVV10, with Löwdin's projections of the states", "program": "our DFT code", "known_error": "In our tests on 61 crystals, our DFT code and VASP agreed within 0.05 eV on a centre and 1 point on a share nine times in ten, but another choice of orbitals often changes a share by 10 to 60% of itself, and typically moves a centre by 0.1 eV, or by 0.3 for an early metal's d and 0.7 for a metal's p."}, "notes": ["Our DFT code projects the states on free atoms' orbitals, made orthogonal by Löwdin's method, and our own script averages over energy, so counts and shares are approximate.", "A shell's centre is the mean energy of the middle 80% of its filled states, over all its element's atoms, and its marks are the means around their 10% and 90% points. Its count includes its share of the bonds, so a formally empty shell has one too.", "What a shell has below the lowest energy that is counted, as in the 2s bands of N, O and F, is left out, so its count can be short.", "Energies are from the valence-band top, and states are counted down to −12 eV. A shell may have gaps between its marks, so its centre is a mean and needn't be a level. Weight in a distant band can pull a mark far out, and the centre too.", "The shares of the highest filled and the lowest empty state are means over any states that are degenerate with them. Those within 0.3 eV can differ, since a flatter band nearby can outweigh that state.", "The rest of the states lies in shells that aren't named, such as most elements' outer s, or in no orbital, as between the atoms.", "The remaining notes are on the crystal's structure and ground state.", "In a crystal of molecules, the gap in r²SCAN+rVV10 was typically 35 to 45% narrower than by G₀W₀ in our tests."], "values": {"filled_shells": {"C 2p": {"electrons_per_atom": 2.5, "centre_eV": -5.48, "lower_mark_eV": -10.0, "upper_mark_eV": -1.4}, "H 1s": {"electrons_per_atom": 0.7, "centre_eV": -6.01, "lower_mark_eV": -9.8, "upper_mark_eV": -3.1}, "O 2p": {"electrons_per_atom": 4.4, "centre_eV": -4.41, "lower_mark_eV": -8.3, "upper_mark_eV": -1.7}, "F 2p": {"electrons_per_atom": 5.0, "centre_eV": -7.06, "lower_mark_eV": -9.9, "upper_mark_eV": -4.3}}, "shares_within_0.3_eV_of_the_valence_band_top_percent": {"C 2p": 90, "H 1s": 7, "O 2p": 3, "the rest": 1}, "shares_within_0.3_eV_of_the_conduction_band_bottom_percent": {"C 2p": 77, "O 2p": 16, "F 2p": 3, "the rest": 4}, "shares_of_the_highest_filled_state_percent": {"C 2p": 91, "H 1s": 7, "O 2p": 2, "the rest": 1}, "shares_of_the_lowest_empty_state_percent": {"C 2p": 75, "O 2p": 16, "F 2p": 4, "the rest": 4}}, "structure": {"cell": {"a": 5.829, "b": 7.227, "c": 19.046, "alpha": 96.25, "beta": 92.34, "gamma": 92.85}, "sites": [["C", "2i", 0.0051, 0.0816, 0.0213], ["C", "2i", 0.0147, 0.2269, 0.06], ["C", "2i", 0.0357, 0.3996, 0.1065], ["C", "2i", 0.0615, 0.6343, 0.6795], ["C", "2i", 0.0842, 0.1406, 0.6143], ["C", "2i", 0.0844, 0.1253, 0.6862], ["C", "2i", 0.0898, 0.6531, 0.6085], ["C", "2i", 0.2231, 0.6606, 0.8049], ["C", "2i", 0.2445, 0.6827, 0.7287], ["C", "2i", 0.2738, 0.224, 0.5864], ["C", "2i", 0.273, 0.1892, 0.7312], ["C", "2i", 0.2726, 0.1599, 0.8075], ["C", "2i", 0.2988, 0.7229, 0.5867], ["C", "2i", 0.4552, 0.7507, 0.7067], ["C", "2i", 0.4622, 0.2909, 0.6301], ["C", "2i", 0.4609, 0.2737, 0.7017], ["C", "2i", 0.4811, 0.7721, 0.6359], ["C", "2i", 0.4904, 0.9117, 0.0963], ["C", "2i", 0.4936, 0.7359, 0.0529], ["C", "2i", 0.4977, 0.5844, 0.0189], ["H", "2i", 0.0514, 0.3865, 0.4298], ["H", "2i", 0.1005, 0.4191, 0.3031], ["H", "2i", 0.0835, 0.5, 0.9105], ["H", "2i", 0.2111, 0.4603, 0.1083], ["H", "2i", 0.3196, 0.7384, 0.5313], ["H", "2i", 0.324, 0.9729, 0.0924], ["H", "2i", 0.3564, 0.1735, 0.3811], ["H", "2i", 0.3759, -0.0113, 0.9172], ["H", "2i", 0.4048, 0.213, 0.2542], ["O", "2i", 0.0028, 0.6295, 0.8206], ["O", "2i", 0.1071, 0.1733, 0.8433], ["O", "2i", 0.3838, 0.6691, 0.8478], ["O", "2i", 0.4807, 0.113, 0.829], ["F", "2i", 0.0977, 0.9607, 0.2895], ["F", "2i", 0.094, 0.9279, 0.4283], ["F", "2i", 0.2748, 0.2414, 0.5177], ["F", "2i", 0.3582, 0.6529, 0.2584], ["F", "2i", 0.358, 0.6261, 0.3972]], "relaxed_in": "r²SCAN+rVV10", "starting_structure": "a measured one from the Crystallography Open Database"}, "ground_state": {"method": "r²SCAN+rVV10", "program": "our DFT code", "energy_above_hull_meV_per_atom": 422, "magnetic_order": "none"}, "notes_on_the_results": {"notes": ["The remaining notes are on the crystal's structure and ground state.", "Its volume ends 8% smaller than in the measured structure from which it began. The calculation leaves out thermal and zero-point expansion."]}, "run_times": {"this_property": ["Our DFT code, r²SCAN+rVV10 single point with density of states (76 atoms, 60 k-points, 240-point k-mesh for the density of states): 3.7 min on 16 vCPUs (AMD EPYC)."]}}